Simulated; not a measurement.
{"formula": "PdZn2In", "space_group": "P6_3/mmc", "property": "electric field gradients and quadrupole couplings", "method": {"name": "r²SCAN", "program": "our DFT code", "known_error": "In our tests on 74 crystals, 83 quadrupole couplings of various elements lay typically 10% from the measured ones, and within 25% four times in five, though small ones can be far off."}, "notes": ["The gradients are for atoms at rest. Vzz is the tensor's principal value of largest size. A coupling is the size of eQVzz/h, for the isotope's tabulated quadrupole moment Q (Stone, IAEA, INDC(NDS)-0833, 2021).", "Spin–orbit coupling is left out, which can move the gradients at and beside In. In our tests it moved some heavy elements' by next to nothing, and Bi's in Bi₂Se₃ by over half.", "The gradient at Pd is what is left of large parts that cancel. In our repeats of gradients over 0.3 × 10²¹ V/m² that passed our other checks, our DFT code's and VASP's sizes differed by over a quarter at 3 of 36 sites of Pd and 12 of 55 of Pt."], "caution": "Some of these results are doubtful; see the notes after them.", "structure": {"cell": {"a": 4.5, "c": 7.867}, "sites": [["Pd", "2c", "1/3", "2/3", 0.25], ["Zn", "4f", "1/3", "2/3", 0.5762], ["In", "2b", 0, 0, 0.25]], "relaxed_in": "r²SCAN", "starting_structure": "a guess, made by putting other elements into a known structure and scaling its cell"}, "values": {"sites": {"Pd": {"Vzz_1e21_V_per_m2": -4.18, "asymmetry": 0.0, "isotope": "105Pd", "quadrupole_coupling_size_MHz": 66.7, "highest_NQR_line_MHz": 20.0}, "Zn": {"Vzz_1e21_V_per_m2": -3.81, "asymmetry": 0.0, "isotope": "67Zn", "quadrupole_coupling_size_MHz": 11.3, "highest_NQR_line_MHz": 3.38}, "In": {"Vzz_1e21_V_per_m2": 25.7, "asymmetry": 0.0, "Vzz_axis": "along c", "isotope": "115In", "quadrupole_coupling_size_MHz": 479, "highest_NQR_line_MHz": 79.8}}}, "ground_state": {"method": "r²SCAN", "program": "our DFT code", "energy_above_hull_meV_per_atom": 131, "magnetic_order": "none"}, "notes_on_the_results": {"notes": ["By Löwdin's projections, In's p orbital along the axis of Vzz holds 0.73 electrons, and the two across it 1.02 each on average. These counts move charge from anions to cations, so they compare only between sites with like neighbours, and to about 0.03 electron. In our tests such counts followed large changes of a gradient, but not always those of about 10%.", "At Pd and Zn, a coarser mesh of k-points may change the gradient by up to a quarter, or by 0.04 × 10²¹ V/m² where it is small."]}, "run_times": {"this_property": ["Our DFT code, r²SCAN single point with electric field gradients (8 atoms, 3,564 k-points): 11 s on 16 vCPUs (AMD EPYC).", "Our DFT code, r²SCAN single point with electric field gradients (8 atoms, 1,568 k-points): 28 s on 4 vCPUs (Intel Xeon).", "Our DFT code, r²SCAN single point (8 atoms, 847 k-points): 19 s on 4 vCPUs (AMD EPYC).", "Together these used 6.1 vCPU-minutes."]}}